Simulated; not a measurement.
{"formula": "NaFeF6", "space_group": "P4_2nm", "property": "band gap", "method": {"name": "HSE06, without phonons or spin–orbit coupling", "program": "dft", "known_error": "In our tests on 44 magnetic insulators of 3d metals, HSE06 missed the measured gap, mostly an edge of absorption, by 0.7 eV on average, and was usually too wide."}, "notes": ["The least direct gap is taken within one spin.", "Excitations within a partly filled d shell can absorb light far below this gap.", "The remaining notes are on the crystal's structure and ground state.", "r²SCAN+U can choose the wrong magnetic order, or give one to a crystal that really has none."], "caution": "The crystal's structure or ground state is in some doubt; see the notes after the results.", "values": {"band_gap_eV": 3.95, "gap_type": "between opposite spins", "valence_top_at": "Γ", "conduction_bottom_at": "A", "least_direct_gap_eV": 4.1, "least_direct_gap_at": "Γ", "sizes_of_the_largest_moments_within_atomic_spheres_μB": {"Fe": 2.54}}, "structure": {"cell": {"a": 5.028, "c": 9.12}, "sites": [["Na", "2a", 0, 0, 0], ["Fe", "2a", 0, 0, 0.3563], ["F", "4c", 0.1725, 0.1725, 0.2185], ["F", "4c", 0.1751, 0.1751, 0.492], ["F", "4c", 0.2536, 0.2536, 0.8548]], "relaxed_in": "r²SCAN+U (U = 2.5 eV on Fe)", "starting_structure": "a calculated one, made by putting other elements into a structure from the Materials Project or the Crystallography Open Database and relaxing it with the learned potential PET-OMat"}, "ground_state": {"method": "r²SCAN+U", "program": "dft", "energy_above_hull_meV_per_atom": 13, "band_gap_eV": 2.48, "magnetic_order": "ferromagnetic", "kind_of_order_is_decided_in_this_method": false}, "notes_on_the_results": {"notes": ["The valence top is in the minority spin, and the conduction bottom in the other.", "The remaining notes are on the crystal's structure and ground state.", "The crystal lies 13 meV per atom above another structure of this formula, one from OQMD in space group R-3.", "The magnetic order is undecided, since the lowest states are too close to rank with confidence.", "The gap depends on the order: in r²SCAN+U and on the same k-points, another state, with opposed spins and no net moment, has a gap that is 0.10 eV wider."]}, "run_times": {"this_property": ["HSE06 single point with band energies (16 atoms, 32 k-points, bands at 1 k-point, spin-polarised): 39 s on 16 vCPUs (Intel Xeon)."]}}